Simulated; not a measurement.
{"formula": "Nd2OSeF2", "space_group": "P6_3/m", "property": "effective masses", "method": {"name": "r²SCAN without spin–orbit coupling or phonons, as the bare bands' conductivity masses, averaged over each edge's carriers at 300 K", "program": "Our DFT code and BoltzTraP2 26.3.1"}, "notes": ["A carrier's mass is the harmonic mean over directions.", "The distance to the next band is the least at one k-point, among the states within 0.1 eV of the edge.", "Real 4f levels, which are left out, can lie within the gap, and then take the place of a band edge.", "The remaining notes are on the crystal's structure and ground state.", "Nd is calculated as trivalent, with its 4f electrons held in the core, so their moment and levels are left out. Its PAW file is pslibrary's, regenerated with an added f projector that was set by agreement with VASP.", "The gap in r²SCAN is usually too narrow, but the 4f levels that are left out, above all Pr's and Tb's, can really lie inside a wide gap, and make the real one narrower still."], "caution": "Some of these results are doubtful; see the notes after them.", "values": {"electron_mass_mₑ": 1.2, "electron_masses_by_direction_mₑ": {"in the ab plane": 2.3, "along c": 0.59}, "electron_density_of_states_mass_mₑ": 1.3, "effective_density_of_conduction_states_at_300_K_per_cm3": 3.8e+19, "conduction_bottom_at": "Γ", "distance_to_the_next_conduction_band_eV": 0.12, "hole_mass_mₑ": 3.7, "hole_masses_by_direction_mₑ": {"in the ab plane": 12, "along c": 1.6}, "hole_density_of_states_mass_mₑ": 7.2, "effective_density_of_valence_states_at_300_K_per_cm3": 4.9e+20, "valence_top_at": "Γ", "distance_to_the_next_valence_band_eV": 0.0}, "structure": {"cell": {"a": 13.825, "c": 3.89}, "sites": [["Nd", "6h", 0.0552, 0.289, 0.25], ["Nd", "6h", 0.1191, 0.6038, 0.25], ["O", "6h", 0.4272, 0.0149, 0.25], ["Se", "6h", 0.4861, 0.2813, 0.25], ["F", "6h", 0.0672, 0.7522, 0.25], ["F", "6h", 0.2097, 0.108, 0.25]], "relaxed_in": "r²SCAN", "starting_structure": "a calculated one from the Materials Project"}, "ground_state": {"method": "r²SCAN", "program": "our DFT code", "energy_above_hull_meV_per_atom": 0, "magnetic_order_without_4f_moments": "none"}, "notes_on_the_results": {"on_the_method": {"known_error": "We have no test on bands as narrow as its holes', whose masses depend strongly on the functional, and whose real carriers often hop as small polarons."}}, "run_times": {"this_property": ["Our DFT code, r²SCAN single point with band energies, 6 runs (36 atoms, 24 k-points): from 16 s (bands at 18 k-points) to 2.4 min (bands at 320 k-points) on 16 vCPUs (AMD EPYC), summing to 6.2 min.", "BoltzTraP2, band interpolation and Boltzmann transport (36 atoms, 13 bands, 222 irreducible k-points): 9 s on 4 vCPUs (AMD EPYC).", "Together these used 1.7 vCPU-hours."]}}